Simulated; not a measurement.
{"material": "amorphous Al₇₆Ti₂₄ oxide", "family": "silicate glasses and oxynitrides", "design": {"base": "Al", "second": "Ti", "second_percent": 24, "third": null, "third_percent": 0, "fourth": null, "fourth_percent": 0, "nitrogen": 0}, "nominal_atomic_percent": {"Al": 29.01, "O": 61.83, "Ti": 9.16}, "method": "The learned potential PET-MAD-S 1.6 cooled 6 melts of about 99 atoms (starting temperature 3200 to 3300 K) at 70 to 74 K/ps, with its pressure corrected to DFT's, to 45% of their starting temperature, and then to 300 K in a few ps. r²SCAN+rVV10 then relaxed each glass's atoms and volume at 0 K. Springs kept the hot anions from pairing. So fast a quench leaves more disorder than a real glass has, and the composition may really crystallise or unmix. VASP then calculated the cells in r²SCAN+rVV10 at one k-point, without spin. A learned potential proposes how the ions follow a strain or a field, and directions in which it slides are pinned. That can leave one cell's modulus a fifth too high. The moduli are Voigt's averages, an upper bound. Neighbours are counted within 1.32 times the cation's usual distance to its three nearest anions, and their means are over the cations. The mean bond length averages each kind of bond's median. The formation energy is from the elements' crystals and molecules, with no correction. The electrons' responses are plain r²SCAN's. The spectrum is of independent electrons on a finer mesh, with the empty bands raised by HSE06's shift. Tauc's line is fitted where α is 30,000 to 200,000 per cm, and no gap is given where it ends well below the cells' lowest transitions. The index is at 633 nm, from ε∞ in a finite field, with that spectrum's dispersion.", "check_against_measurements": {"summary": "Against measurements on dense films and bulk glasses of oxides and oxynitrides, this method's mean error, and its root-mean-square error in a change, were: density 1% low and 5% (45 cases); Young's modulus 18% low and 21% (29 cases); index 1% high and 3% (34 cases); dielectric constant κ 3% low and 37% (76 cases); Tauc gap 13% low and 23% (31 cases, and 1 with no value). Over amorphous materials of all sorts, they were 1% high and 2% for 50 bond lengths, and 1% high and 13% for 53 coordination numbers. No formation energy or thermal conductivity was compared.", "properties": {"density": {"bar": "met", "least_change_taken_as_resolved": "12%"}, "Young's modulus": {"bar": "missed, with an error in a change of 21% (23% among films), against a bar of 11% and 64% for predicting no change", "least_change_taken_as_resolved": "26%"}, "refractive index": {"bar": "missed, with an error in a change of 4.1% among films, against a bar of 3.5% and 19% for predicting no change", "least_change_taken_as_resolved": "7%"}, "dielectric constant κ": {"bar": "missed, with an error in a change of 37% (45% among films), against a bar of 15% and 90% for predicting no change", "least_change_taken_as_resolved": "45%"}, "Tauc gap": {"bar": "missed, with an error in a change of 23%, against a bar of 9% and 39% for predicting no change", "least_change_taken_as_resolved": "26%"}, "mean bond length": {"bar": "missed, with an error in a change of 2.7% among films, against a bar of 2% and 22% for predicting no change", "least_change_taken_as_resolved": "4%"}, "mean coordination number": {"bar": "missed, with an error in a change of 13% (15% among films), against a bar of 10% and 69% for predicting no change", "least_change_taken_as_resolved": "17%"}}}, "density_g_per_cm3": {"mean": 3.393, "standard_error": 0.03, "cells": 6}, "youngs_modulus_gpa": {"mean": 147.106, "standard_error": 7.748, "cells": 6}, "refractive_index": {"mean": 1.876, "standard_error": 0.006, "cells": 4}, "static_dielectric_constant": {"mean": 12.722, "standard_error": 0.2, "cells": 4}, "tauc_gap_ev": {"mean": 4.358, "standard_error": 0.053, "cells": 4}, "mean_coordination": {"mean": 4.929, "standard_error": 0.039, "cells": 6}, "mean_bond_length_angstrom": {"mean": 1.85, "standard_error": 0.003, "cells": 6}, "formation_energy_ev_per_atom": {"mean": -3.234, "standard_error": 0.009, "cells": 6}, "neighbours": {"Al": {"O": {"number": 4.756, "median_distance_angstrom": 1.819}}, "O": {"Al": {"number": 2.235, "median_distance_angstrom": 1.819}, "Ti": {"number": 0.809, "median_distance_angstrom": 1.934}}, "Ti": {"O": {"number": 5.481, "median_distance_angstrom": 1.934}}}, "spectrum": {"note": "Near and below the gap it includes the defect states that so fast a quench leaves.", "photon_energy_ev": [3.4, 3.9, 4.4, 4.9, 5.4, 5.9, 6.4, 6.9, 7.4], "epsilon_2": [0.0, 0.0, 0.044, 0.35, 1.117, 1.996, 2.207, 2.309, 2.403]}, "notes_on_the_results": {"remarks": ["HSE06's highest filled and lowest empty levels at Γ, which may be a defect's, lie 4.52, 4.10, 4.22, 4.41 eV apart in the cells. It puts the six levels on each side of the gap 1.30 eV further apart, on average, than r²SCAN does.", "Tauc's line is fitted to the cells' mean r²SCAN spectrum of independent electrons, raised by that much, where α is 30,000 to 200,000 cm⁻¹. α first reaches 10,000 cm⁻¹ at 4.60 eV and 100,000 cm⁻¹ at 5.25 eV.", "The cells' own indices are 1.874, 1.858, 1.883, 1.888, and those cells' mean density is 3.431 g/cm³."]}, "run_times": ["melt and quench on the learned potential PET-MAD-S 1.6 (with VASP's single points, to correct its pressure), 6 runs (97 to 102 atoms): 4,474 to 6,767 s each on 4 vCPUs (AMD EPYC).", "r²SCAN+rVV10 relaxation in VASP, 6 runs (97 to 102 atoms): 310 to 1,076 s each on 16 vCPUs (AMD EPYC).", "r²SCAN response to a field in VASP, 4 runs (97 to 102 atoms): 713 to 1,248 s each on 16 vCPUs (AMD EPYC).", "r²SCAN+rVV10 force constants in VASP, 4 runs (97 to 102 atoms): 474 to 1,117 s each on 16 vCPUs (AMD EPYC, Intel Xeon).", "r²SCAN+rVV10 elastic constants in VASP, 6 runs (97 to 102 atoms): 678 to 1,417 s each on 16 vCPUs (AMD EPYC).", "HSE06 levels in VASP, 4 runs (97 to 102 atoms): 96 to 188 s each on 16 vCPUs (AMD EPYC, Intel Xeon).", "r²SCAN optical spectrum in VASP, 4 runs (97 to 102 atoms): 325 to 619 s each on 16 vCPUs (AMD EPYC)."]}